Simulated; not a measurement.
{"material": "amorphous Ge₄₀Te₆₀", "nominal_atomic_percent": {"Ge": 40.0, "Te": 60.0}, "how_its_cells_were_made": "A learned potential (a NEP) cooled 6 melts of about 100 atoms (starting temperature 1200 K) at 0.7 to 2.1 K/ps, under 0.3 GPa, and another, PET-MAD, annealed them. VASP, in r²SCAN+rVV10 without spin, then relaxed each glass's atoms and volume at 0 K. The melts were cooled under a load, which was chosen to bring six trial glasses near their measured densities. So fast a quench leaves more disorder than a real glass has, and the composition may really crystallise or unmix.", "cell": "Number 2 of 6. One cell's values scatter about the glass's.", "atoms_in_the_cell": {"Ge": 40, "Te": 60}, "structure": {"method": "A learned potential's quench, last relaxed in r²SCAN+rVV10 by our DFT code.", "cubic_cell_side_angstrom": 14.735, "positions_angstrom": {"Ge": [[9.63, 8.69, 1.93], [2.68, 8.27, 7.57], [7.17, 5.97, 11.66], [14.38, 0.65, 9.42], [13.8, 4.75, 5.28], [3.34, 7.29, 13.32], [10.47, 10.71, 13.07], [12.43, 11.52, 2.66], [12.22, 9.9, 9.18], [3.62, 11.86, 5.16], [0.75, 5.89, 9.05], [5.49, 0.05, 11.21], [4.09, 2.58, 1.91], [8.02, 4.84, 13.67], [14.61, 12.55, 6.59], [6.0, 1.46, 13.16], [1.55, 8.17, 3.85], [6.21, 5.52, 7.57], [10.0, 5.48, 5.97], [5.35, 1.31, 3.8], [3.26, 0.29, 7.05], [0.97, 2.29, 13.97], [13.48, 5.12, 7.78], [8.33, 3.16, 9.89], [3.14, 1.12, 11.2], [8.54, 10.9, 4.6], [4.16, 10.41, 0.41], [8.76, 12.74, 10.47], [13.05, 6.1, 1.72], [6.56, 13.9, 6.57], [8.36, 7.12, 4.93], [11.32, 13.84, 7.27], [14.69, 8.73, 14.01], [6.92, 12.18, 14.16], [13.87, 5.15, 12.88], [12.98, 12.02, 10.26], [10.46, 14.53, 3.54], [4.56, 8.57, 4.59], [6.44, 6.95, 1.78], [10.85, 7.75, 13.2]], "Te": [[12.27, 1.58, 12.78], [13.58, 0.41, 6.75], [11.56, 3.91, 11.37], [1.95, 14.06, 5.01], [12.1, 8.63, 0.88], [0.65, 12.61, 9.26], [2.49, 5.7, 7.06], [2.83, 4.4, 3.46], [9.09, 6.18, 2.49], [3.91, 3.03, 12.96], [7.76, 8.75, 14.4], [12.97, 13.28, 0.69], [1.11, 4.38, 11.14], [9.45, 0.52, 5.88], [3.84, 7.86, 1.21], [5.77, 13.43, 3.93], [5.4, 12.27, 11.86], [11.55, 6.84, 7.63], [10.63, 5.14, 14.18], [13.1, 14.22, 3.38], [8.37, 2.41, 12.79], [9.51, 1.48, 1.79], [6.13, 4.52, 0.67], [5.56, 6.01, 4.25], [13.09, 11.49, 12.83], [10.38, 9.04, 4.57], [1.08, 14.67, 12.37], [5.86, 8.17, 12.3], [2.04, 1.91, 8.8], [0.71, 6.27, 0.3], [12.41, 2.95, 8.77], [11.17, 14.08, 9.93], [7.6, 7.66, 8.44], [8.02, 11.61, 7.01], [4.31, 12.8, 7.9], [13.27, 2.53, 0.45], [2.6, 11.7, 2.24], [5.82, 4.31, 10.05], [9.33, 6.37, 10.31], [11.49, 3.87, 4.5], [1.31, 9.87, 5.99], [9.86, 10.14, 10.48], [7.86, 2.46, 3.79], [13.26, 7.57, 11.77], [11.93, 11.28, 6.85], [9.25, 13.26, 13.15], [5.15, 9.18, 7.16], [2.39, 9.86, 13.08], [0.39, 10.07, 2.27], [6.53, 9.91, 3.25], [8.28, 3.8, 7.04], [2.05, 0.86, 1.34], [6.13, 14.67, 0.53], [9.46, 12.29, 2.52], [13.71, 7.16, 4.19], [3.49, 13.99, 14.13], [1.21, 8.38, 9.76], [4.92, 2.15, 6.3], [0.33, 3.01, 3.83], [7.27, 0.61, 9.41]]}}, "density": {"method": "The volume that VASP's r²SCAN+rVV10 gave after the learned potential's quench.", "known_error": "It was about 4% under the measured density in 32 chalcogenide glasses and films.", "g_per_cm3": 5.48}, "thermal_conductivity": {"method": "Calculated by the harmonic theory of Allen and Feldman, in r²SCAN+rVV10 without spin, by our plane-wave PAW DFT code. That relaxed the cell's atoms again at its volume, to 0.003 eV/Å, and found its force constants by perturbation theory, at 300 eV and Γ. They were interpolated to 4×4×4 wavevectors. The long-ranged forces of the Born charges are left out in this cell, where the filled and empty levels at that k-point, which may be a defect's, lie within 0.5 eV, and the levels there are smeared by 0.05 eV. A mode's diffusivity sums its couplings to the others by the heat flux, and we gave that sum's delta function a Gaussian's standard deviation of 0.3 meV, which is four spacings of the lower half of the modes. The modes have Bose–Einstein statistics, and the structure is frozen at every temperature. Anharmonicity, the long free paths of sound waves, any electrons' heat and a film's interfaces are left out.", "known_error": "It usually reads low, and it failed its check on changes. For about 35 chalcogenide glasses and films at room temperature, it gave a median of about 0.75 of the measured value, and 0.6 to 1.15 for eight in ten. Most bulk selenides read about 0.7, as did Ge₂Sb₂Te₅, the best-measured film, while one laboratory's films and two Te-rich glasses mostly read high. It followed the changes among bulk Ge–Ga–Se glasses, but among like tellurides it did worse than assuming none. Other temperatures are unchecked, and many such glasses soften or crystallise below 600 K.", "at_300_k_w_per_m_k": 0.142, "along_x_y_and_z_at_300_k_w_per_m_k": [0.158, 0.128, 0.141], "by_temperature_w_per_m_k": {"100 K": 0.133, "150 K": 0.139, "200 K": 0.141, "250 K": 0.142, "300 K": 0.142, "400 K": 0.143, "500 K": 0.143, "600 K": 0.143}}, "notes_on_the_results": {"remarks": ["5 of the 6 melts showed Bragg peaks at first, and ended amorphous only when cooled again, faster."]}, "run_times": ["r²SCAN+rVV10 relaxation, perturbation theory and Allen–Feldman sums in our DFT code (100 atoms): 1,036 s on 16 vCPUs (AMD EPYC)."]}